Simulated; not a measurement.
{"formula": "Gd2Zn(SO4)2(TeO3)2", "space_group": "P-1", "property": "infrared spectrum", "method": {"name": "r²SCAN, from the harmonic vibrations at Γ and the Born charges, with those charges from Berry phases, and with the electronic permittivity in HSE06", "program": "dft", "known_error": "In our tests of r²SCAN on 200 measured infrared and Raman lines of 41 crystals, half of the frequencies were within 1.6% and nine in ten within 7%, soft ones worst, but no intensity was compared with a measurement; none of those tests was on a magnet."}, "notes": ["In our tests HSE06's electronic permittivity was 5% below the measured one in MnO, and 7 to 25% below PBEsol+U's in four oxides.", "By symmetry, the optical modes are 30Ag, seen in Raman spectra alone; and 30Au, seen in infrared spectra alone.", "Only a few kinds of bond are examined in naming a mode's motion, so it may also stretch others.", "The lines are at their harmonic, transverse frequencies. Stability away from Γ wasn't calculated. Intensities are areas, averaged over directions and for a mole of the formula as it's written. A relative one has the largest as 100, and is null where symmetry forbids the line. Only the main shares of the kinetic energy are given.", "The values leave out spin–orbit coupling.", "The remaining notes are on the crystal's structure and ground state.", "The gap in r²SCAN is typically 20 to 30% too narrow, by our tests.", "With spin–orbit coupling a gap in r²SCAN is usually too narrow, so it needn't be nearer the real one than the gap without.", "r²SCAN can choose the wrong magnetic order, or give one to a crystal that really has none."], "caution": "Some of these results are doubtful; see the notes after them.", "structure": {"cell": {"a": 5.286, "b": 7.879, "c": 8.147, "alpha": 64.13, "beta": 73.21, "gamma": 85.59}, "sites": [["Gd", "2i", 0.0813, 0.2516, 0.5167], ["Zn", "1a", 0, 0, 0], ["Te", "2i", 0.4837, 0.7293, 0.1587], ["S", "2i", 0.2363, 0.7526, 0.7522], ["O", "2i", 0.1057, 0.5912, 0.7567], ["O", "2i", 0.1281, 0.7721, 0.9303], ["O", "2i", 0.1798, 0.9218, 0.589], ["O", "2i", 0.2503, 0.924, 0.1638], ["O", "2i", 0.253, 0.5627, 0.3921], ["O", "2i", 0.2801, 0.1923, 0.7512], ["O", "2i", 0.4764, 0.2688, 0.281]], "relaxed_in": "r²SCAN", "starting_structure": "a calculated one from the Materials Project"}, "values": {"infrared_active_lines": 30, "strongest_line_cm-1": 1164, "its_intensity_km_per_mol": 2344, "total_intensity_km_per_mol": 14665, "highest_polar_longitudinal_frequency_cm-1": 1229, "lines": [{"frequency_cm-1": 64, "symmetry": "Ag", "relative_intensity": null, "raman_active": true, "kinetic_energy": "O 49%, Gd 34%"}, {"frequency_cm-1": 86, "symmetry": "Ag", "relative_intensity": null, "raman_active": true, "kinetic_energy": "Te 41%, Gd 39%, O 16%"}, {"frequency_cm-1": 90, "symmetry": "Au", "relative_intensity": 0, "raman_active": false, "kinetic_energy": "O 55%, Te 16%"}, {"frequency_cm-1": 97, "symmetry": "Ag", "relative_intensity": null, "raman_active": true, "kinetic_energy": "Te 64%, Gd 18%, O 18%"}, {"frequency_cm-1": 98, "symmetry": "Au", "relative_intensity": 0, "raman_active": false, "kinetic_energy": "Gd 35%, Te 31%, O 17%"}, {"frequency_cm-1": 113, "symmetry": "Ag", "relative_intensity": null, "raman_active": true, "kinetic_energy": "O 61%, Gd 30%"}, {"frequency_cm-1": 118, "symmetry": "Au", "relative_intensity": 2, "raman_active": false, "kinetic_energy": "O 44%, Zn 21%, Te 16%"}, {"frequency_cm-1": 127, "symmetry": "Au", "relative_intensity": 3, "raman_active": false, "kinetic_energy": "Gd 35%, Zn 26%, O 23%"}, {"frequency_cm-1": 133, "symmetry": "Ag", "relative_intensity": null, "raman_active": true, "kinetic_energy": "Gd 41%, Te 28%, O 25%"}, {"frequency_cm-1": 138, "symmetry": "Ag", "relative_intensity": null, "raman_active": true, "kinetic_energy": "O 60%, Gd 22%"}, {"frequency_cm-1": 143, "symmetry": "Au", "relative_intensity": 7, "raman_active": false, "kinetic_energy": "O 38%, Zn 27%, Te 23%"}, {"frequency_cm-1": 149, "symmetry": "Ag", "relative_intensity": null, "raman_active": true, "kinetic_energy": "O 55%, Te 30%"}, {"frequency_cm-1": 159, "symmetry": "Au", "relative_intensity": 8, "raman_active": false, "kinetic_energy": "O 69%, Gd 18%"}, {"frequency_cm-1": 163, "symmetry": "Ag", "relative_intensity": null, "raman_active": true, "kinetic_energy": "O 44%, Gd 33%"}, {"frequency_cm-1": 165, "symmetry": "Au", "relative_intensity": 15, "raman_active": false, "kinetic_energy": "O 61%, Gd 16%"}, {"frequency_cm-1": 168, "symmetry": "Ag", "relative_intensity": null, "raman_active": true, "kinetic_energy": "Gd 34%, O 33%, Te 25%"}, {"frequency_cm-1": 174, "symmetry": "Au", "relative_intensity": 2, "raman_active": false, "kinetic_energy": "Zn 40%, O 36%"}, {"frequency_cm-1": 182, "symmetry": "Ag", "relative_intensity": null, "raman_active": true, "kinetic_energy": "O 56%, S 21%", "motion": "shifts SO₄ groups"}, {"frequency_cm-1": 190, "symmetry": "Au", "relative_intensity": 15, "raman_active": false, "kinetic_energy": "O 60%, Gd 24%"}, {"frequency_cm-1": 190, "symmetry": "Ag", "relative_intensity": null, "raman_active": true, "kinetic_energy": "O 71%, Gd 18%"}, {"frequency_cm-1": 193, "symmetry": "Au", "relative_intensity": 10, "raman_active": false, "kinetic_energy": "O 35%, Zn 32%, Te 24%"}, {"frequency_cm-1": 204, "symmetry": "Au", "relative_intensity": 15, "raman_active": false, "kinetic_energy": "O 54%"}, {"frequency_cm-1": 213, "symmetry": "Ag", "relative_intensity": null, "raman_active": true, "kinetic_energy": "O 93%"}, {"frequency_cm-1": 218, "symmetry": "Ag", "relative_intensity": null, "raman_active": true, "kinetic_energy": "O 86%"}, {"frequency_cm-1": 224, "symmetry": "Au", "relative_intensity": 13, "raman_active": false, "kinetic_energy": "O 69%, Zn 15%"}, {"frequency_cm-1": 241, "symmetry": "Au", "relative_intensity": 9, "raman_active": false, "kinetic_energy": "O 72%, Zn 16%"}, {"frequency_cm-1": 247, "symmetry": "Au", "relative_intensity": 5, "raman_active": false, "kinetic_energy": "O 84%"}, {"frequency_cm-1": 258, "symmetry": "Ag", "relative_intensity": null, "raman_active": true, "kinetic_energy": "O 82%"}, {"frequency_cm-1": 280, "symmetry": "Au", "relative_intensity": 20, "raman_active": false, "kinetic_energy": "O 69%, Zn 19%"}, {"frequency_cm-1": 307, "symmetry": "Ag", "relative_intensity": null, "raman_active": true, "kinetic_energy": "O 94%"}, {"frequency_cm-1": 358, "symmetry": "Ag", "relative_intensity": null, "raman_active": true, "kinetic_energy": "O 93%"}, {"frequency_cm-1": 364, "symmetry": "Au", "relative_intensity": 6, "raman_active": false, "kinetic_energy": "O 96%"}, {"frequency_cm-1": 405, "symmetry": "Au", "relative_intensity": 8, "raman_active": false, "kinetic_energy": "O 93%"}, {"frequency_cm-1": 410, "symmetry": "Ag", "relative_intensity": null, "raman_active": true, "kinetic_energy": "O 96%"}, {"frequency_cm-1": 420, "symmetry": "Au", "relative_intensity": 7, "raman_active": false, "kinetic_energy": "O 97%", "motion": "bends SO₄ groups"}, {"frequency_cm-1": 430, "symmetry": "Ag", "relative_intensity": null, "raman_active": true, "kinetic_energy": "O 98%", "motion": "bends SO₄ groups"}, {"frequency_cm-1": 451, "symmetry": "Ag", "relative_intensity": null, "raman_active": true, "kinetic_energy": "O 94%"}, {"frequency_cm-1": 467, "symmetry": "Au", "relative_intensity": 29, "raman_active": false, "kinetic_energy": "O 84%"}, {"frequency_cm-1": 481, "symmetry": "Ag", "relative_intensity": null, "raman_active": true, "kinetic_energy": "O 99%", "motion": "bends SO₄ groups"}, {"frequency_cm-1": 481, "symmetry": "Au", "relative_intensity": 2, "raman_active": false, "kinetic_energy": "O 99%", "motion": "bends SO₄ groups"}, {"frequency_cm-1": 584, "symmetry": "Au", "relative_intensity": 8, "raman_active": false, "kinetic_energy": "O 76%, S 24%", "motion": "bends SO₄ groups"}, {"frequency_cm-1": 593, "symmetry": "Ag", "relative_intensity": null, "raman_active": true, "kinetic_energy": "O 75%, S 25%", "motion": "bends SO₄ groups"}, {"frequency_cm-1": 596, "symmetry": "Au", "relative_intensity": 14, "raman_active": false, "kinetic_energy": "O 78%, S 22%", "motion": "bends SO₄ groups"}, {"frequency_cm-1": 598, "symmetry": "Ag", "relative_intensity": null, "raman_active": true, "kinetic_energy": "O 79%, S 20%", "motion": "bends SO₄ groups"}, {"frequency_cm-1": 628, "symmetry": "Au", "relative_intensity": 68, "raman_active": false, "kinetic_energy": "O 90%", "motion": "stretches Te–O"}, {"frequency_cm-1": 641, "symmetry": "Ag", "relative_intensity": null, "raman_active": true, "kinetic_energy": "O 90%", "motion": "stretches Te–O"}, {"frequency_cm-1": 653, "symmetry": "Au", "relative_intensity": 21, "raman_active": false, "kinetic_energy": "O 77%, S 22%", "motion": "bends SO₄ groups"}, {"frequency_cm-1": 654, "symmetry": "Ag", "relative_intensity": null, "raman_active": true, "kinetic_energy": "O 77%, S 22%", "motion": "bends SO₄ groups"}, {"frequency_cm-1": 689, "symmetry": "Au", "relative_intensity": 50, "raman_active": false, "kinetic_energy": "O 90%", "motion": "stretches Te–O"}, {"frequency_cm-1": 699, "symmetry": "Ag", "relative_intensity": null, "raman_active": true, "kinetic_energy": "O 91%", "motion": "stretches Te–O"}, {"frequency_cm-1": 762, "symmetry": "Au", "relative_intensity": 23, "raman_active": false, "kinetic_energy": "O 94%", "motion": "stretches Te–O"}, {"frequency_cm-1": 772, "symmetry": "Ag", "relative_intensity": null, "raman_active": true, "kinetic_energy": "O 94%", "motion": "stretches Te–O"}, {"frequency_cm-1": 990, "symmetry": "Au", "relative_intensity": 19, "raman_active": false, "kinetic_energy": "O 92%", "motion": "stretches S–O"}, {"frequency_cm-1": 1004, "symmetry": "Ag", "relative_intensity": null, "raman_active": true, "kinetic_energy": "O 98%", "motion": "stretches S–O symmetrically"}, {"frequency_cm-1": 1057, "symmetry": "Au", "relative_intensity": 50, "raman_active": false, "kinetic_energy": "O 66%, S 34%", "motion": "stretches S–O antisymmetrically"}, {"frequency_cm-1": 1083, "symmetry": "Ag", "relative_intensity": null, "raman_active": true, "kinetic_energy": "O 60%, S 40%", "motion": "stretches S–O antisymmetrically"}, {"frequency_cm-1": 1126, "symmetry": "Au", "relative_intensity": 92, "raman_active": false, "kinetic_energy": "O 57%, S 43%", "motion": "stretches S–O antisymmetrically"}, {"frequency_cm-1": 1132, "symmetry": "Ag", "relative_intensity": null, "raman_active": true, "kinetic_energy": "O 57%, S 43%", "motion": "stretches S–O antisymmetrically"}, {"frequency_cm-1": 1152, "symmetry": "Ag", "relative_intensity": null, "raman_active": true, "kinetic_energy": "O 56%, S 44%", "motion": "stretches S–O antisymmetrically"}, {"frequency_cm-1": 1164, "symmetry": "Au", "relative_intensity": 100, "raman_active": false, "kinetic_energy": "O 55%, S 45%", "motion": "stretches S–O antisymmetrically"}]}, "ground_state": {"method": "r²SCAN", "program": "dft", "energy_above_hull_meV_per_atom": 0, "magnetic_order": "ferromagnetic", "kind_of_order_is_decided_in_this_method": false}, "notes_on_the_results": {"notes": ["The second strongest line, at 1126 cm⁻¹, is 92% as strong as the strongest, so a small error could make them change places.", "The Born charges, as means over directions and each element's atoms, are 4.18 for Gd, 2.45 for Zn, 3.44 for Te, 3.85 for S and −1.81 for O. A line's dipole needn't follow from the mean Born charges, since their principal values run from 2.39 to 4.11 for Te and from −3.55 to −0.89 for O.", "The remaining notes are on the crystal's structure and ground state.", "The magnetic order is undecided, since the lowest states are too close to rank with confidence."]}, "run_times": {"this_property": ["r²SCAN finite-difference Γ-point phonons with their ground state (21 atoms, 45 k-points, spin-polarised): 6.0 min on 16 vCPUs (AMD EPYC).", "r²SCAN single point with Berry-phase polarisation, 64 runs (21 atoms, 45 k-points, spin-polarised): 9 to 51 s each on 16 vCPUs, summing to 24 min.", "HSE06 single point (21 atoms, 12 k-points, spin-polarised): 34 s on 16 vCPUs (Intel Xeon).", "HSE06 DFPT permittivity and Born charges with their ground state (21 atoms, 12 k-points, further k-points of its own for the field's response, spin-polarised): 7.0 min on 32 vCPUs (Intel Xeon).", "Together these used 12 vCPU-hours."]}}